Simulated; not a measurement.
{"step": "Al(acac)I* → AlI* + acac*", "abbreviations": {"acac": "acetylacetonate, C5H7O2"}, "face": "IrAl(110)", "about": "Part of a network of reactions for the thermal atomic layer deposition of IrAl on itself. The slab was cut from the crystal at rev-vdW-DF2's lattice (a = 3.006 Å), and is 6.5 Å thick, with its lowest 50% of atoms held and Al and Ir outermost. In rev-vdW-DF2 it had the lowest surface energy, by only 1 to 3%, of 8 endings of 5 low-index faces that aren't polar, each in its smallest cell, at chemical potentials midway between those of the film's equilibria with its two neighbouring solids. In rev-vdW-DF2's tests of this slab with Cl, CO and an adatom, a finer k-mesh than the energies' moved an energy of adsorption by up to 0.04 eV (2.2%), a wider cell (where the site was the same) by 0.02 eV (1.0%), and more held layers by 0.08 eV (4.1%), where the percentages are of those energies' mean size.", "method": "Plane-wave PAW DFT in our DFT code. rev-vdW-DF2 made the structures and vibrations, from starts that learned potentials proposed, and r²SCAN+rVV10, optB88-vdW and RPBE are single points on those structures. optB88-vdW is close kin to rev-vdW-DF2, so their agreement shows little, and RPBE has no dispersion, so it binds large fragments too weakly. A star marks what is adsorbed. Each fragment is alone in its cell on a clean face, where a film that grows is crowded and rough. Energies are electronic, with no zero-point energy unless they say so. The slab is Al32Ir32, with its lowest 32 atoms held, in a cell of 1.02 nm² by 25 Å, with a dipole correction. Its k-mesh is 2×2 shifted for structures and 3×3 for energies, which are extrapolated from a Gaussian smearing of 0.2 eV. Each energy had a search for lower electronic states. rev-vdW-DF2's also tested for a magnet, and the other methods have spin only where it found one. Wavenumbers are with the slab held still, so by the reduced mass the stretch of a bond to one of its atoms is too low, by up to about half where that atom is much the lighter. Reactants and products are each at their lowest found, and apart, from runs that aren't among those timed here. Atoms count as bonded within 1.22 times the sum of their covalent radii plus 0.1 Å, and hollows of different stacking aren't told apart.", "search": "The learned potential PET-MAD began 32 scans, and refined the lowest, which it also tried at 24 other places. Another learned potential climbed from 32 copies of the lowest tops. DFT tried 4 of the lowest paths, and a lower one may exist. Moves between sites and conformers are taken to be faster than the step. One calculator jumped between all these structures, which is the likely cause of any warning on its trajectory's energy.", "known_errors": ["Against 15 barriers of small molecules on Ru, Rh, Ir and NiAl, derived from measurements (three are those of functionals that match molecular beams, one of them RPBE), the mean absolute error was 0.41 eV (46% of the mean size) in rev-vdW-DF2, 0.50 (55%) in r²SCAN+rVV10, 0.35 (39%) in optB88-vdW and 0.16 (18%) in RPBE. On average rev-vdW-DF2 put the 7 from the gas 0.56 eV (77%) too low, the 5 splittings on the surface 0.29 eV (31%) too low and the 3 recombinations 0.28 eV (22%) too high. In rev-vdW-DF2, 29 differences between them of over 0.2 eV (0.87 on average) were 58% off, and 86% had the right sign. So rev-vdW-DF2 missed our pass mark (0.2 eV and 25%, with differences under 50% off and 85% right in sign). RPBE met it. Trends between faces are barely tested. No measured case had a halogen, a precursor or a large ligand, or was on Mo or a silicide.", "In all 26 whole reactions that were checked against tabulated enthalpies (of metal halides, carbonyls and RuO₄), all four methods put the way from the gaseous precursor to the film too far uphill, by a mean 1.6 to 1.9 eV a molecule (47% to 57% of the mean size). Their spread doesn't show this error, and how it's shared among the steps is unknown.", "A random 162 steps were searched again on PET-MAD alone, about three times as hard and from another seed. In rev-vdW-DF2 its top was over 0.1 eV lower (about 14% of a typical barrier) in 24, and that much higher in 11. Only 10 of the lower ones were converged saddles that lead to the products, and those were at most 0.5 eV lower.", "As a test of the program alone, VASP made r²SCAN+rVV10 single points on the same structures for 1099 steps of smaller fragments without spin. Its barriers differed from our DFT code's by a mean 0.004 eV (0.6% of their mean size), and by at most 0.03."], "outcome": "The top is a saddle that was converged on DFT's forces, with a negative curvature along its mode. DFT relaxations from its two sides gave the structures before and after it. Those could stop at 0.05 eV/Å, so either may be a shelf and no true minimum. It's the highest point of a path of several stages, not all of which DFT followed.", "top_above_the_reactants_eV": {"rev-vdW-DF2": 1.41, "r²SCAN+rVV10": 1.57, "optB88-vdW": 1.44, "RPBE": 1.31, "range": "0.26 eV, 18% of their mean size (0.16 eV without RPBE)"}, "reaction_energy_eV": {"rev-vdW-DF2": 0.9, "r²SCAN+rVV10": 0.94, "optB88-vdW": 0.99, "RPBE": 0.67, "range": "0.32 eV, 37% of their mean size (0.09 eV without RPBE)", "signs": "agree"}, "rates": {"about": "By transition-state theory, at kT/h over the highest in free energy of the top and the two sides, with no tunnelling, diffusion or count of equivalent paths. Where two fragments meet, a constant is per site, and is to be multiplied by both coverages. The adsorbate's atoms vibrate harmonically on a rigid slab, with imaginary modes and those under 50 cm⁻¹ raised to that, which understates the entropy of what is loosely bound.", "°C": [200, 300, 400], "forward": {"rev-vdW-DF2_zero_point_change_to_the_top_eV": -0.05, "rev-vdW-DF2_prefactor_over_the_top_at_300_°C_per_s": "1.0e+13", "log10_rate_constant_per_s": {"rev-vdW-DF2": [-1.6, 1.0, 2.8], "r²SCAN+rVV10": [-3.2, -0.3, 1.7], "optB88-vdW": [-1.9, 0.7, 2.6], "RPBE": [-0.5, 1.9, 3.6], "range": [2.7, 2.2, 1.9], "range_without_RPBE": [1.6, 1.3, 1.1]}}, "backward": {"rev-vdW-DF2_zero_point_change_to_the_top_eV": -0.03, "rev-vdW-DF2_prefactor_over_the_top_at_300_°C_per_s": "5.7e+12", "log10_rate_constant_per_s": {"rev-vdW-DF2": [7.5, 8.5, 9.1], "r²SCAN+rVV10": [6.3, 7.5, 8.3], "optB88-vdW": [8.2, 9.0, 9.6], "RPBE": [6.3, 7.4, 8.2], "range": [1.9, 1.6, 1.4], "range_without_RPBE": [1.9, 1.5, 1.3]}}}, "in_rev-vdW-DF2": {"apart": {"Al(acac)I*": "Al to 1 Al and 1 Ir; C to 1 Al; C to 1 Ir; O to 1 Al; I to 1 Ir", "AlI*": "Al to 2 Al and 2 Ir", "acac*": "C to 1 Ir (×2); O to 1 Al and 1 Ir; O to 1 Al"}, "along_the_path": {"before": {"eV_against_the_top_on_the_structures_mesh": -0.74, "parting_Al1–O15_Å": 1.82, "bonded": "Al to 2 Al and 2 Ir; C to 1 Ir (×3); O to 1 Al (×2)"}, "top": {"eV_against_the_top_on_the_structures_mesh": 0.0, "parting_Al1–O15_Å": 2.71, "bonded": "Al to 2 Al and 2 Ir; C to 1 Ir (×3); O to 1 Al (×2)"}, "after": {"eV_against_the_top_on_the_structures_mesh": -0.02, "parting_Al1–O15_Å": 2.98, "bonded": "Al to 2 Al and 2 Ir; C to 1 Ir (×3); O to 1 Al; O to 1 Al and 1 Ir"}}, "at_the_top": {"bonds_to_the_slab_Å": {"Al1–Ir(s)": [2.46, 2.47], "Al1–Al(s)": [2.81, 2.91], "C6–Ir(s)": [2.43], "O7–Al(s)": [1.85], "C8–Ir(s)": [2.23], "C10–Ir(s)": [2.29], "O15–Al(s)": [1.9]}, "own_bonds_Å": {"C2–C6": 1.51, "C6–O7": 1.34, "C6–C8": 1.44, "C8–C10": 1.48, "C10–C11": 1.51, "C10–O15": 1.36, "Al1–I16": 2.5}, "bader_charge_e": -0.2, "bader_charges_e": {"Al1": 1.84, "C2": 0.02, "C6": 0.61, "O7": -1.31, "C8": -0.1, "C10": 0.52, "C11": 0.03, "O15": -1.26, "I16": -0.7}, "work_function_eV": {"clean": 5.22, "with_it": 4.74}, "d_band_centre_of_the_bonded_atoms_when_clean_eV": -1.69, "largest_move_of_a_slab_atom_Å": 0.45, "wavenumbers_cm-1": "137i 20 24 102 103 108 141 146 172 183 204 235 247 259 271 325 377 419 448 453 519 572 610 815 841 940 957 986 994 1003 1113 1165 1237 1296 1339 1348 1395 1408 1416 1419 1426 2910 2912 2967 3003 3006 3012 3045", "structure_Å": "Al1 0.00 0.00 1.75; C2 5.54 -0.04 2.88; H3 5.26 0.13 3.93; H4 5.91 0.92 2.48; H5 6.35 -0.78 2.85; C6 4.29 -0.48 2.15; O7 3.33 0.44 2.10; C8 4.12 -1.90 1.97; H9 4.95 -2.48 2.37; C10 2.87 -2.69 1.94; C11 2.66 -3.66 3.08; H12 1.80 -4.31 2.88; H13 2.47 -3.08 4.00; H14 3.55 -4.29 3.24; O15 1.74 -2.07 1.53; I16 -0.25 0.07 4.24; Al(s) -1.80 1.34 -0.10; Al(s) 1.77 -1.12 -0.12; Ir(s) -0.90 -1.16 -0.22; Ir(s) 0.84 1.28 -0.18; Ir(s) 4.50 -1.25 -0.14; Al(s) 3.39 1.27 0.45; Ir(s) 2.73 -3.64 -0.14"}}, "run_times": ["a search for a fragment's poses with the learned potential PET-MAD (80 atoms): 614 s on 16 vCPUs (AMD EPYC).", "a search for a step's saddles with the learned potential PET-MAD (80 atoms): 1,494 s on 16 vCPUs (AMD EPYC).", "rev-vdW-DF2 search for a saddle and its ends in our DFT code, with the learned potential PET-MAD choosing the steps, 2 runs (80 atoms): 414 to 482 s each on 16 vCPUs (AMD EPYC).", "rev-vdW-DF2 relaxation of a slab in our DFT code (64 atoms): 18 s on 16 vCPUs (AMD EPYC).", "rev-vdW-DF2 single point on a slab in our DFT code, with a search for lower electronic states, 3 runs (64 to 80 atoms): 13 to 568 s each on 16 vCPUs (AMD EPYC, Intel Xeon).", "r²SCAN+rVV10 single point on a slab in our DFT code, with a search for lower electronic states, 2 runs (64 to 80 atoms): 79 to 167 s each on 16 vCPUs (AMD EPYC, Intel Xeon).", "optB88-vdW single point on a slab in our DFT code, with a search for lower electronic states, 2 runs (64 to 80 atoms): 30 to 232 s each on 16 vCPUs (AMD EPYC, Intel Xeon).", "RPBE single point on a slab in our DFT code, with a search for lower electronic states, 2 runs (64 to 80 atoms): 19 to 30 s each on 16 vCPUs (AMD EPYC).", "searches for saddles and their ends with a learned potential, and not DFT (80 atoms): 9 s on one shared H100.", "rev-vdW-DF2 force constants of an adsorbate by finite differences in our DFT code, 3 runs (80 atoms): 327 to 564 s each on 16 vCPUs (AMD EPYC, Intel Xeon)."]}